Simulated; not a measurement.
{"formula": "Rb2PbPuSe4", "space_group": "P2/m", "property": "relaxed structure and formation energy", "method": {"name": "r²SCAN+rVV10", "program": "dft", "known_error": "On compounds of Pa to Cm in our tests, with or without rVV10, it missed over 50 measured formation enthalpies by 0.07 to 0.08 eV per atom and 147 volumes by 2.2% on average."}, "notes": ["A learned potential took the relaxation's first steps, and DFT finished it. No distortion of lower symmetry was looked for, except any that an order of spins or orbitals brings, so the crystal may be unstable against one.", "The values with spin–orbit coupling rest on a further run, with no atom moved and the spins started along c. All the others leave it out. With Pa to Cm we haven't tested the coupling's effect on the formation energy against measurement, and it can differ much between functionals and between programs.", "The hull is built from a list of measured and predicted phases of these elements, in the same method. Most of those were relaxed by a learned potential and then loosely by DFT, which in a few left the potential's cell as it was.", "In our tests the cohesive energies of Th to Cm missed by up to 1 eV per atom.", "Without spin–orbit coupling, which lowers free atoms of Tl, Pb, Bi and Po, the cohesive energy is too high.", "The density takes Pu's mass number as 244.", "A label such as Rb1 counts that element's sites, in the structure's order.", "The formation energy is relative to bcc Rb, fcc Pb, distorted δ-Pu (not its usual form, antiferromagnetic in r²SCAN+rVV10, unlike the real metal) and trigonal Se.", "Our list of phases has no other structure of this formula, so none was compared.", "A partly filled 5f shell has several states in r²SCAN, and a calculation can end in one that is up to 0.1 eV per atom above the lowest, with another gap and another ranking of the magnetic orders.", "The moments on plutonium are the spins alone, without the orbital moment, which opposes the spin and is usually as large or larger. The real moments on plutonium, and their order, may be quite different, or they may vanish. With five 5f electrons plutonium's real moment is about 1 μB at most, and with six it is zero, so a larger spin here doesn't mean a larger real moment.", "Plutonium has no stable isotope, so this crystal is radioactive.", "r²SCAN+rVV10 can choose the wrong magnetic order, or give one to a crystal that really has none."], "structure": {"cell": {"a": 7.56, "b": 4.338, "c": 8.186, "beta": 107.46}, "sites": [["Rb", "1a", 0, 0, 0], ["Rb", "1e", 0.5, 0.5, 0], ["Pb", "1f", 0, 0.5, 0.5], ["Pu", "1g", 0.5, 0, 0.5], ["Se", "2m", 0.2585, 0, 0.702], ["Se", "2n", 0.2853, 0.5, 0.3036]], "relaxed_in": "r²SCAN+rVV10", "before_relaxation": {"source": "a calculated one from the Alexandria database", "space_group": "P2/m", "cell": {"a": 7.657, "b": 4.38, "c": 8.28, "beta": 107.41}, "sites": [["Rb", "1a", 0, 0, 0], ["Rb", "1e", 0.5, 0.5, 0], ["Pb", "1f", 0, 0.5, 0.5], ["Pu", "1g", 0.5, 0, 0.5], ["Se", "2m", 0.2587, 0, 0.6995], ["Se", "2n", 0.2876, 0.5, 0.3064]]}}, "values": {"formation_energy_eV_per_atom": -1.373, "energy_above_hull_meV_per_atom": 0, "cohesive_energy_eV_per_atom": 3.78, "band_gap_eV": 0.31, "gap_is_direct": false, "least_direct_gap_eV": 0.46, "density_g_per_cm3": 6.08, "volume_Å3_per_atom": 32.02, "magnetic_order": "antiferromagnetic", "kind_of_order_is_decided_in_this_method": true, "net_moment_μB_per_formula_unit": 0.0, "formation_energy_with_spin_orbit_eV_per_atom": -1.35, "band_gap_with_spin_orbit_eV": 0.3, "dimensions_of_bonding": 3, "is_polar": false, "nearest_neighbours_Å": {"Pu–Se": 2.81, "Pb–Se": 3.05, "Rb–Se": 3.35}, "neighbours": {"Rb1": "6 Se (4 at 3.51 and 2 at 3.55 Å) [RbSe₆ octahedron, angles 76 to 104°]", "Rb2": "6 Se (2 at 3.35 and 4 at 3.36 Å) [RbSe₆ octahedron, angles 75 to 105°]", "Pb": "6 Se at 3.05 Å [PbSe₆ octahedron, angles 81 to 99°]", "Pu": "6 Se (2 at 2.81 and 4 at 2.89 Å) [PuSe₆ octahedron, angles 83 to 97°]", "Se1": "1 Pu at 2.81 Å, 2 Pb at 3.05 Å and 3 Rb (2 at 3.36 and 1 at 3.55 Å)", "Se2": "2 Pu at 2.89 Å, 1 Pb at 3.05 Å and 3 Rb (1 at 3.35 and 2 at 3.51 Å)"}, "lowest_mixture_of_other_formulas": [{"formula": "RbPuSe2", "space_group": "R-3m", "share_of_atoms": 0.5, "formation_energy_eV_per_atom": -1.82, "structure_is_by_analogy": true}, {"formula": "PbSe", "space_group": "Fm-3m", "share_of_atoms": 0.25, "formation_energy_eV_per_atom": -0.669, "structure_is_from": "the Materials Project"}, {"formula": "Rb2Se2", "space_group": "Pbam", "share_of_atoms": 0.25, "formation_energy_eV_per_atom": -1.117, "structure_is_by_analogy": true}], "energy_above_that_mixture_meV_per_atom": -16}, "notes_on_the_results": {"notes": ["Through its 6 Se, Pb shares edges with 2 Pb and 4 Pu. Through its 6 Se, Pu shares edges with 4 Pb and 2 Pu. That count leaves out Rb.", "Its gap is called direct or indirect in the zone of the magnetic cell, which is twice as large as the crystal's primitive cell and folds its bands. r²SCAN puts the filled 5f levels of plutonium too high and the empty ones too low, so the real gap may be much wider than r²SCAN's.", "Spin–orbit coupling changes the gap by at most a third, and on average narrows the direct gaps by under a third of the least one, so the bands are taken not to be inverted by it.", "A run with spin–orbit coupling can settle in several states, so it was started both afresh and from the saved density of a run without the coupling. The start from the density gives the values with the coupling, since it ended 20 meV per Pu atom below the fresh start, which had a gap of 0.39 eV. These starts can't rule out a still lower state. Each run that read the density was on the DFT code, and its time includes a repeat of the run that saved it."]}, "run_times": {"relaxation_and_ground_state": ["The learned potential PET-OMat, first guess at the structure, which DFT may not use (8 atoms): 12 s on 4 vCPUs (AMD EPYC).", "r²SCAN+rVV10 single point, 7 runs (8 atoms, spin-polarised): from 51 s (54 k-points, light settings) to 3.9 min (60 k-points, light settings) on 4 vCPUs (Intel Xeon), summing to 12 min.", "r²SCAN+rVV10 single point, 12 runs (spin-polarised): from 21 s (16 atoms, 25 k-points, light settings) to 4.7 min (8 atoms, 192 k-points) on 16 vCPUs (Intel Xeon), summing to 18 min.", "r²SCAN+rVV10 relaxation (8 atoms, 72 k-points, spin-polarised, 5 steps): 94 s on 16 vCPUs (Intel Xeon).", "r²SCAN+rVV10 single point with band energies, 3 runs (16 atoms, spin-polarised): from 1.7 min (24 k-points, bands at 12 k-points) to 5.4 min (80 k-points, bands at 92 k-points) on 16 vCPUs (Intel Xeon), summing to 10 min.", "r²SCAN+rVV10+SOC single point with band energies, 2 runs (16 atoms, 24 k-points): 8.4 min (bands at 12 k-points) and 52 min (with a search for the band edges over many further k-points) on 16 vCPUs (Intel Xeon).", "r²SCAN+rVV10+SOC single point with band energies, 2 runs (16 atoms, 24 k-points): 26 min (bands at 12 k-points) and 2.6 h (with a search for the band edges over many further k-points) on 4 vCPUs (Intel Xeon).", "Together these used 37 vCPU-hours."]}}